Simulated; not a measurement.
{"formula": "C8H12N2O2", "space_group": "P2_1/c", "property": "orbital make-up of the electronic states", "method": {"name": "r²SCAN+rVV10, with Löwdin's projections of the states", "program": "our DFT code", "known_error": "In our tests on 61 crystals, our DFT code and VASP agreed within 0.05 eV on a centre and 1 point on a share nine times in ten, but another choice of orbitals often changes a share by 10 to 60% of itself, and typically moves a centre by 0.1 eV, or by 0.3 for an early metal's d and 0.7 for a metal's p."}, "notes": ["Our DFT code projects the states on free atoms' orbitals, made orthogonal by Löwdin's method, and our own script averages over energy, so counts and shares are approximate.", "A shell's centre is the mean energy of the middle 80% of its filled states, over all its element's atoms, and its marks are the means around their 10% and 90% points. Its count includes its share of the bonds, so a formally empty shell has one too.", "Energies are from the valence-band top, and states are counted down to −12 eV. A shell may have gaps between its marks, so its centre is a mean and needn't be a level. Weight in a distant band can pull a mark far out, and the centre too.", "The shares of the highest filled and the lowest empty state are means over any states that are degenerate with them. Those within 0.3 eV can differ, since a flatter band nearby can outweigh that state.", "The rest of the states lies in shells that aren't named, such as most elements' outer s, or in no orbital, as between the atoms.", "The remaining notes are on the crystal's structure and ground state.", "In a crystal of molecules, the gap in r²SCAN+rVV10 was typically 35 to 45% narrower than by G₀W₀ in our tests."], "caution": "Some of these results are doubtful; see the notes after them.", "values": {"filled_shells": {"C 2p": {"electrons_per_atom": 2.8, "centre_eV": -5.54, "lower_mark_eV": -9.5, "upper_mark_eV": -2.4}, "H 1s": {"electrons_per_atom": 0.6, "centre_eV": -5.36, "lower_mark_eV": -8.8, "upper_mark_eV": -3.6}, "O 2p": {"electrons_per_atom": 4.5, "centre_eV": -2.89, "lower_mark_eV": -7.6, "upper_mark_eV": -0.5}, "N 2p": {"electrons_per_atom": 2.5, "centre_eV": -7.3, "lower_mark_eV": -10.8, "upper_mark_eV": -3.6}}, "shares_within_0.3_eV_of_the_valence_band_top_percent": {"O 2p": 68, "C 2p": 15, "N 2p": 14, "H 1s": 2, "the rest": 1}, "shares_within_0.3_eV_of_the_conduction_band_bottom_percent": {"N 2p": 40, "C 2p": 27, "O 2p": 26, "H 1s": 4, "the rest": 3}, "shares_of_the_highest_filled_state_percent": {"O 2p": 69, "N 2p": 15, "C 2p": 14, "H 1s": 1, "the rest": 1}, "shares_of_the_lowest_empty_state_percent": {"N 2p": 41, "O 2p": 29, "C 2p": 24, "H 1s": 3, "the rest": 3}}, "structure": {"cell": {"a": 3.73, "b": 10.102, "c": 10.349, "beta": 97.72}, "sites": [["C", "4e", 0.0988, 0.0364, 0.2471], ["C", "4e", 0.1753, 0.2446, 0.9582], ["C", "4e", 0.3054, 0.0241, 0.3792], ["C", "4e", 0.339, 0.1217, 0.4736], ["H", "4e", 0.0343, 0.6318, 0.2676], ["H", "4e", 0.0035, 0.2333, 0.8655], ["H", "4e", 0.0216, 0.2258, 0.039], ["H", "4e", 0.0997, 0.0435, 0.7678], ["H", "4e", 0.2804, 0.0232, 0.1735], ["H", "4e", 0.3891, 0.1698, 0.9654], ["O", "4e", 0.4369, 0.6876, 0.8186], ["N", "4e", 0.4668, 0.5966, 0.9067]], "relaxed_in": "r²SCAN+rVV10", "starting_structure": "a measured one from the Crystallography Open Database"}, "ground_state": {"method": "r²SCAN+rVV10", "program": "our DFT code", "energy_above_hull_meV_per_atom": 277, "magnetic_order": "none"}, "notes_on_the_results": {"notes": ["What a shell has below the lowest energy that is counted, as in the 2s bands of N, O and F, is left out, so its count can be short. That limit may run through a band here, so the marks and centres of N 2p may depend on it."]}, "run_times": {"this_property": ["Our DFT code, r²SCAN+rVV10 single point with density of states (48 atoms, 63 k-points, 540-point k-mesh for the density of states): 62 s on 16 vCPUs (AMD EPYC)."]}}